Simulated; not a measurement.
{"formula": "Ba3CdIrO6", "space_group": "R-3c", "property": "band gap", "method": {"name": "HSE06, without phonons or spin–orbit coupling", "program": "The DFT code (and the DFT code for the ground state's spin–orbit coupling)", "known_error": "In our one test on a magnet of a 4d or 5d metal HSE06's gap was about 2 eV wider than the measured one, and in 44 magnetic insulators of 3d metals it missed by 0.7 eV on average."}, "notes": ["The least direct gap is taken within one spin.", "HSE06's band edges were sought on its k-mesh, at points where the ground state's bands lie at or near their edges, and where its own levels pointed to a narrower gap. So a place that symmetry doesn't fix is usually taken from those bands, and is only rough.", "HSE06 with spin–orbit coupling isn't set up here for magnets.", "Spin–orbit coupling, which is left out, may change this gap.", "An atomic sphere holds only a third to three quarters of a 4d or 5d ion's spin.", "Coordinates of k are in the reciprocal axes of the conventional cell.", "The remaining notes are on the crystal's structure and ground state.", "The ground state's two gaps alone don't show whether spin–orbit coupling has inverted the bands.", "The magnetic orders were compared without spin–orbit coupling, which is strong on Ir, and can change which is lowest.", "r²SCAN can choose the wrong magnetic order, or give one to a crystal that really has none."], "caution": "Some of these results are doubtful; see the notes after them.", "structure": {"cell": {"a": 10.135, "c": 11.968}, "sites": [["Ba", "18e", 0.3603, 0, 0.25], ["Cd", "6a", 0, 0, 0.25], ["Ir", "6b", 0, 0, 0], ["O", "36f", 0.0162, 0.1658, 0.3945]], "relaxed_in": "r²SCAN", "starting_structure": "a guess, made by putting other elements into another crystal's structure, and relaxing or resizing it with learned potentials"}, "values": {"band_gap_eV": 1.27, "gap_type": "indirect", "valence_top_at": "zone-boundary point k = (0.5, 0.5, 0)", "conduction_bottom_at": "near k = (0.09, 0.01, 0.52)", "least_direct_gap_eV": 1.45, "least_direct_gap_at": "Γ", "band_gap_with_spin_orbit_eV": null, "sizes_of_the_largest_moments_within_atomic_spheres_μB": {"Ir": 0.51}}, "ground_state": {"method": "r²SCAN", "program": "The DFT code, and the DFT code for spin–orbit coupling, in r²SCAN's locally collinear form", "energy_above_hull_meV_per_atom": 0, "band_gap_eV": 0.08, "band_gap_with_spin_orbit_eV": 0.31, "magnetic_order": "ferromagnetic", "kind_of_order_is_decided_in_this_method": false}, "notes_on_the_results": {"notes": ["Both edges belong to the minority spin.", "HSE06 can hold up moments and open a false gap in a compound of a 4d or 5d metal that is really a metal, as many ruthenates and molybdates are.", "The remaining notes are on the crystal's structure and ground state.", "The magnetic order is undecided, since the lowest states are too close to rank with confidence.", "A distortion to a lower symmetry strains the crystal by up to 0.8% and shifts atoms by up to 0.04 Å, which is averaged out in the structure that is given.", "Spin–orbit coupling takes the ground state's largest spin moment from 0.46 to 0.13 μB.", "The two runs' gaps are 0.31 eV with the coupling and 0.09 eV without it. The gap with the coupling is given as it stands, so its difference from the ground state's own gap includes the change of PAW data. With the coupling, single spins ended up to 63° from their starting order and axis, so its changes include that.", "With spin–orbit coupling, Ir's spin density can point many ways within each atom, and r²SCAN has no unique form for that. The run with it takes the locally collinear form, which follows the spin's direction at each point. The gap and Ir's spin can depend strongly on that choice, and on the code. The projected form, which is the DFT code's default and takes only the spin along one axis, tends to give narrower gaps, and the multicollinear form wider ones. None is known to be the most accurate."]}, "run_times": {"this_property": ["HSE06 single point with band energies, 2 runs (22 atoms, 3×3×3 k-mesh, spin-polarised): 1.9 min (bands at 5 k-points) and 2.5 min (bands at 8 k-points) on 16 vCPUs (Intel Xeon)."]}}